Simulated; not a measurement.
{"formula": "Ta0.75Cr0.25", "space_group": "Im-3m", "property": "random alloy", "of": {"alloy": "Ta1-xCrx", "x": 0.25}, "method": {"name": "r²SCAN on a special quasirandom cell of 60 atoms, at 0 K and without the entropy of mixing", "program": "The DFT code, and icet 4.0 for the arrangement", "known_error": "In our tests on six alloys of two metals, the mixing energy missed the measured or fitted one by 17 meV per atom on average, and by 48 in Cu–Au; but only one of those (Fe–V) had Cr, Fe or Co, and in other tests the formation energies of several compounds of these metals were 100 to 200 meV per atom off."}, "notes": ["The cell's spins were started in the antiferromagnetic order that was found for Cr. No other start was tried, so a lower state may exist, and a real alloy's spins may be disordered. The mixing energy is taken from each end member's own lowest state, which for Ta has no moments.", "In our tests on metals, r²SCAN made strong magnets' moments 14% too large on average, and gave moments to many that have no magnetic order, which can also shift a mixing energy.", "Spin–orbit coupling is left out, though it is strong on Ta, and can change or remove the moments, and with them the order and any gap.", "The distances are means over each shared site's 8 nearest atoms.", "r²SCAN puts the magnetic metals Cr, Fe and Co too low in energy beside many of their compounds, so one that has been made can seem unstable, most of all where that element is among its competing phases. In our tests, the formation energies of CoSb, Co₂P, Zr₂Co, HfCo₂, FeGe, FeSi and Cr₃Si lay about 0.1 to 0.2 eV per atom above measured ones, but those of Pt's alloys with Cr or Fe (CrPt₃, FePt, FePt₃ and Fe₃Pt) lay about as far below."], "structure": {"cell": {"a": 3.225}, "sites": [[{"Ta": 0.75, "Cr": 0.25}, "2a", 0, 0, 0]], "relaxed_in": "r²SCAN", "starting_structure": "one between the relaxed Ta and Cr, both begun in the structure of Ta, which is a measured one from the Crystallography Open Database"}, "values": {"mixing_energy_meV_per_atom": 119.1, "interaction_parameter_eV_per_shared_site": 0.635, "formation_energy_eV_per_atom": 0.119, "net_spin_moment_μB_per_atom": null, "mean_sizes_of_spin_moments_in_atomic_spheres_μB": {"Cr": 1.89, "Ta": 0.08}, "density_g_per_cm3": 14.73, "volume_Å3_per_atom": 16.77, "volume_above_vegards_law_percent": 0.5, "mean_nearest_neighbour_distances_Å": {"Ta–Ta": 2.83, "Ta–Cr": 2.76, "Cr–Cr": 2.71}}, "ground_state": {"method": "r²SCAN", "program": "dft", "energy_above_hull_meV_per_atom": 126}, "notes_on_the_results": {"notes": ["Among measured and predicted phases the hull is of Ta (P-42_1m) and Cr in its lowest form, and lies 7 meV per atom below the end members in this structure, from which the mixing energy is taken.", "The mixing energy takes the end members on the cell's own k-points, and would be 119.5 meV per atom with them on their usual meshes. In our tests on small cells of metals, the k-points left errors of up to 4 meV per atom in the mixing energy.", "The cell's net moment of 0.04 μB per atom doesn't count as a value, since it depends on how this one arrangement shares the atoms between the two directions of spin.", "The structure is the supercell's average, in Ta's symmetry, and the atoms lie up to 0.17 Å from its sites. A learned potential took the relaxation's first steps, and DFT finished it.", "The formation energy is relative to antiferromagnetic bcc Cr and bcc Ta.", "Another structure of this formula, one built by analogy with a form of Ta₃W, in space group Fm-3m, lies 10 meV per atom above the crystal."]}, "run_times": {"this_property": ["r²SCAN single point, 27 runs: from 1 s (1 atom, 15×15×15 k-mesh, light settings) to 2.5 min (2 atoms, 3,000 k-points, spin-polarised) on 4 vCPUs, summing to 5.9 min.", "r²SCAN single point (60 atoms, 100 k-points, spin-polarised): 78 min on 32 vCPUs (AMD EPYC).", "r²SCAN relaxation, 6 runs: from 5 s (1 atom, 17×17×17 k-mesh, 4 steps) to 23 s (2 atoms, 8,788 k-points, spin-polarised, 5 steps) on 4 vCPUs, summing to 63 s.", "r²SCAN relaxation (60 atoms, 48 k-points, spin-polarised, 4 steps): 48 min on 16 vCPUs (AMD EPYC).", "r²SCAN single point with band energies, 4 runs: from 2 s (1 atom, 14×14×14 k-mesh, bands at 376 k-points) to 8 s (2 atoms, 8,788 k-points, bands at 819 k-points, spin-polarised) on 4 vCPUs, summing to 20 s.", "r²SCAN single point with density of states (1 atom, 20×20×20 k-mesh): 2 s on 4 vCPUs (Intel Xeon).", "r²SCAN+SOC single point with density of states (1 atom, 20×20×20 k-mesh): 8 s on 4 vCPUs (Intel Xeon).", "The learned potential PET-OMat, first guess at the structure, which DFT may not use (1 atom): 8 s on 4 vCPUs (AMD EPYC).", "The learned potential PET-OMat, relaxations of the shaken end members, with the choice of their supercell (60 atoms): 20 s on 4 vCPUs (AMD EPYC).", "icet and the learned potential PET-OMat, search for a special quasirandom structure, and its relaxation to start DFT from (60 atoms): 31 s on 4 vCPUs (AMD EPYC).", "r²SCAN relaxation, unconverged (60 atoms, 48 k-points, spin-polarised, 6 steps): 3.4 h on 16 vCPUs (AMD EPYC).", "Together these used 110 vCPU-hours.", "Of these, the runs added for a random alloy's supercell used 110 vCPU-hours.", "Its runs, timed or not, include those on its pure end members."]}}